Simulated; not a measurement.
{"formula": "Rb3Cd2MnF9", "space_group": "P-3m1", "property": "orbital make-up of the electronic states", "method": {"name": "r²SCAN+U (U = 1.7 eV on Mn), with Löwdin's projections of the states", "program": "our DFT code", "known_error": "In our tests on eleven compounds of Cr to Ni, VASP's U, which acts on other orbitals than our DFT code's, gave the d states 1 to 9 points more of the valence edge, in one made the lowest empty state another band's, and moved the d states' centre up by up to 0.4 eV and the anion's p down by up to 0.6 in the five where those were compared, while another choice of orbitals often changes a share by 10 to 60% of itself."}, "notes": ["Our DFT code projects the states on free atoms' orbitals, made orthogonal by Löwdin's method, and our own script averages over energy, so counts and shares are approximate.", "A shell's centre is the mean energy of the middle 80% of its filled states, over all its element's atoms, and its marks are the means around their 10% and 90% points. Its count includes its share of the bonds, so a formally empty shell has one too.", "What a shell has below the lowest energy that is counted, as in the 2s bands of N, O and F, is left out, so its count can be short.", "In our tests against measurement (in arXiv:1505.05245 and arXiv:2007.11150), r²SCAN put the d states of Zn and Cd 1.6 to 3.2 eV too high.", "Energies are from the valence-band top, and states are counted down to −12 eV, or −17 for Rb 4p and Cd 4d. A shell may have gaps between its marks, so its centre is a mean and needn't be a level. Weight in a distant band can pull a mark far out, and the centre too.", "The U lowers the filled states of the shell that it acts on and raises the empty ones, so these figures depend on its size.", "The shares of the highest filled and the lowest empty state are means over any states that are degenerate with them. Those within 0.3 eV can differ, since a flatter band nearby can outweigh that state.", "These states are calculated without spin–orbit coupling, which would split Rb 4p.", "The remaining notes are on the crystal's structure and ground state.", "In our tests on five chlorides and bromides, the gap in r²SCAN with a U was up to 1.5 eV too narrow. We have tested no fluoride, whose gap may be several eV too narrow.", "r²SCAN+U can choose the wrong magnetic order, or give one to a crystal that really has none."], "caution": "Some of these results are doubtful; see the notes after them.", "values": {"filled_shells": {"Rb 4p": {"electrons_per_atom": 6.0, "centre_eV": -9.93, "lower_mark_eV": -10.0, "upper_mark_eV": -9.8}, "Cd 4d": {"electrons_per_atom": 9.9, "centre_eV": -7.12, "lower_mark_eV": -7.9, "upper_mark_eV": -4.5}, "Mn 3d": {"electrons_per_atom": 5.1, "centre_eV": -1.81, "lower_mark_eV": -4.9, "upper_mark_eV": -0.2}, "F 2p": {"electrons_per_atom": 5.8, "centre_eV": -3.98, "lower_mark_eV": -6.0, "upper_mark_eV": -3.1}}, "shares_within_0.3_eV_of_the_valence_band_top_percent": {"Mn 3d": 67, "F 2p": 28, "Cd 4d": 2, "the rest": 3}, "shares_within_0.3_eV_of_the_conduction_band_bottom_percent": {"F 2p": 4, "the rest": 96}, "shares_of_the_highest_filled_state_percent": {"Mn 3d": 63, "F 2p": 33, "Cd 4d": 3, "the rest": 2}, "shares_of_the_lowest_empty_state_percent": {"F 2p": 2, "the rest": 98}}, "structure": {"cell": {"a": 6.157, "c": 7.546}, "sites": [["Rb", "1a", 0, 0, 0], ["Rb", "2d", "1/3", "2/3", 0.3322], ["Cd", "2d", "1/3", "2/3", 0.8262], ["Mn", "1b", 0, 0, 0.5], ["F", "3e", 0.5, 0, 0], ["F", "6i", 0.1619, 0.8381, 0.6602]], "relaxed_in": "r²SCAN+U (U = 1.7 eV on Mn)", "starting_structure": "a calculated one from the Alexandria database"}, "ground_state": {"method": "r²SCAN+U", "program": "our DFT code", "energy_above_hull_meV_per_atom": 0, "magnetic_order": "antiferromagnetic"}, "notes_on_the_results": {"notes": ["The highest energy at which Rb 4p holds most of the states is −9.78 eV, and the next band begins 1.65 eV above that.", "The rest of the states lies in shells that aren't named, such as most elements' outer s, or in no orbital, as between the atoms. At the conduction-band bottom it is so large that the named shells are a poor description. Most metals' empty p shells aren't projected on, so their neighbours' counts and shares take in part of that weight."]}, "run_times": {"this_property": ["Our DFT code, r²SCAN+U single point with density of states (30 atoms, 5×5×5 k-mesh, 11×11×11 k-mesh for the density of states, spin-polarised): 7.8 min on 16 vCPUs (Intel Xeon)."]}}